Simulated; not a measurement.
{"film": "amorphous In₂O₃", "defect": "one added H", "series": "Added H atoms in amorphous In₂O₃, from site to site", "method": "Plane-wave PAW DFT in our DFT code, at the one k-point (¼, ¼, ¼) and at the film's own fixed lattice. r²SCAN found the structures, with the middle of a smooth cutoff at 330 eV in the searches and then at 540 eV. HSE06, DD-PBE0 and HISS are single points at those structures, at 510 eV. DD-PBE0 has 1/ε∞ = 0.243 of exact exchange, by the film's calculated ε∞, and HISS is a double range-separated hybrid. An even number of electrons was relaxed without spin, and then tested for a lower magnetic state in r²SCAN, but in the hybrids only at saddles with a narrow gap. \"HSE06, relaxed\" is no single point, but has each structure converged again in HSE06. At each charge DFT relaxed starting structures about the site, and for a full shell that stayed there a learned potential proposed more. The lowest form at the site was taken, which needn't be the lowest in the cell. Where hops were searched, it then settled, step by step, into any lower minimum that it reaches with its electrons kept, either over less than 0.2 eV or, if that minimum is no hop away, by a way no higher than its lowest hop. Values are for the settled form unless they say otherwise. H was searched throughout one sphere, of radius 3.5 Å about an O, so its forms lie at different places. At +1 it's a hydroxyl. At −1 it was searched as H⁻ on metal, and separately as a hydroxyl beside two electrons that metals trap within 4.2 Å of the H, and a level takes the lower of those in each method unless it says otherwise. That second search mostly began by drawing two metals together as the O between them made way. It had no learned potential, hops or settling, so how fast its form arises is unknown, and charge 0 wasn't started from it. A hop moves an O or H by over 1.5 Å to another site, or changes what an H is bonded to. It keeps any trapped electrons at every minimum and saddle on its way, and in r²SCAN has a barrier back of at least 0.15 eV. Its barrier is r²SCAN's highest saddle over the start, with no zero-point energy or correction for images. Where it has several, those within 0.1 eV of that one were tested too, and some lower ones, as where its prefactor is large. Its rate adds the waiting time over any of them that lengthens the wait by a quarter or more in some method. An untested one may still be the slowest. A rate is along that one way, and counts no time in any minimum but the start. A hop's end may fall further. A single hop may be undone, so these aren't the activation energies of diffusion. Climbing-image nudged elastic bands (NEBs) ran towards the likeliest neighbouring minima. A saddle was sought at each hump, and any that converged was relaxed down both sides, until saddles, or NEBs with no hump, joined the two ends, or a few rounds had run. The lowest hops found are given, with each sort of end in turn. Rates are from harmonic transition-state theory with quantum modes and no thermal expansion, times Skodje and Truhlar's tunnelling factor for a parabolic barrier. A prefactor is one saddle's rate divided by exp(−barrier/kT), so it includes the zero-point energy, which the barrier leaves out. Every method's rate has r²SCAN's prefactor, in which any other mode within 15 cm⁻¹ of zero counts as 15. The modes are the whole cell's, at the lower cutoff. Structures and charges are r²SCAN's. In, Ga and Zn count as bonded to O within 2.65, 2.35 and 2.5 Å, and to H within 2.45, 2.2 and 2.25. A bond to O is broken or made if it passes that by 0.15 Å on both sides. Coordinates are in Å from the O, the vacant site, the H or the middle of two H.", "film's_making": "The film is modelled by 7 cubic, periodic and stoichiometric cells of 180 atoms, with no surface and no hydrogen of their own. A learned potential cooled each from a melt, at 30 K/ps from 1,900 to 700 K, at no pressure. Most compositions were cooled more slowly, but those like this one then tend to crystallise. 5 more of this film's cells were dropped for beginning to crystallise. r²SCAN relaxed the cells to zero pressure, though a cube keeps a shear stress of about 1 GPa, and aged them: it put a vacancy (neutral, and +2) or a proton at each O, or a hydride beside each metal atom, relaxed, undid that and relaxed again, and kept any form that was over 0.04 eV lower with no O–O or metal–metal bond. A wider search can still find lower ones. A sputtered or ALD film isn't made so, and its structure may differ.", "known_errors": "At 34 sites r²SCAN's search was repeated with twice the effort and another seed. Of their 50 lowest barriers, 37 stayed within 0.05 eV. The rest moved by a median of 24%, and three several-fold, mostly as the defect began in another form. At the full cutoff and with opposite finite differences, 12 hops' r²SCAN prefactors moved by 0.08 of a decade (root mean square; 20%), but the harmonic approximation itself wasn't tested. Converged again in cells eight times as large, in r²SCAN at the lower cutoff, 61 barriers moved by 0.10 eV (root mean square; 12% of their mean), and most where the defect rearranges the film widely. Nine more had saddles whose filled level lay over r²SCAN's conduction edge or within 0.3 eV of it, and at least four of those ionised. Even with their electrons kept at the defect, the nine fell by 25% on average (17% in HSE06 at those structures), and two by over 75%. At the same structures, 31 r²SCAN barriers differed in VASP by 0.05 eV (root mean square; 6%). Against the RPA at the same structures, 36 barriers of defects with H were on average 12% lower in r²SCAN, and 7 to 8% in HSE06 and DD-PBE0, while HISS's scattered by 12%. For 24 of bare vacancies, the root mean square difference was 5% in HSE06 and DD-PBE0, 10% in r²SCAN and 14% in HISS. ", "lab_check": "We found no measurement of single hops in a film, or of H⁻'s, so only H⁺'s long-range diffusion was tested. For H⁺ in crystalline In₂O₃, HSE06's diffusivity at 450 °C was 6 times the measured one, within our bar of 30 times, but its activation energy was 44% (0.21 eV) too high, which misses our bar of 25%. In amorphous InGaZnO₄, HSE06's diffusivity (a geometric mean of eight cells) was off from four measured ones by a factor of 12 (from the logarithms' root mean square), within the bar of 30, being about 12 times too low at 100 °C and 19 times too high at 400. Its activation energy was 54% (0.44 eV) over the slope through those four, which misses the bar of 25%, and the other methods' were 46 to 68% over. The search was widened after the first comparison, in which HSE06 had a factor of 14 and 61%. The four are from one study, by way of a later paper's figure, of films rich in H whose ratio we took to be 1:1:1, and don't lie on one line: deuterium's slope up to 200 °C is 0.89 eV, and H's from 300 °C is 1.29. In crystalline ZnO, where we set no bar as measured slopes disagree, HSE06's diffusivity at 300 °C was about 85 times two measured ones, which traps may lower. Models of films' anneals and transistors' drift that were built on like calculations have missed their tests against measurements.", "cell": {"atoms": "In72 O108", "side_Å": 13.46, "film's_density_g/cm³": 6.77}, "site": "cell 3, site 75, an O that was chosen at random, apart from its cell's others", "charges": [{"charge": "+1", "start": {"hydrogen_is": "a hydroxyl", "hydrogen": [{"nearest_O_Å": 0.995, "next_O_Å": 1.71, "between_those_O_Å": 2.68, "nearest_O's_metals": "In at 2.20 Å (5 O), In at 2.21 Å (5 O), In at 2.62 Å (6 O)", "Bader_charge_e": 0.61}]}, "search": "15 relaxations at neighbouring places, 21 NEBs and 19 saddles", "hops": [{"hop": "the proton moves to another O", "saddles_on_the_way": 2, "H_moves_Å": [3.61], "film's_change": {"furthest_move": "O by 0.30 Å"}, "saddle": {"its_unstable_mode_moves_most": "H", "hydrogen": [{"nearest_O_Å": 1.082, "next_O_Å": 1.43, "between_those_O_Å": 2.46, "nearest_O's_metals": "In at 2.17 Å (5 O), In at 2.20 Å (6 O), In at 2.30 Å (5 O)", "Bader_charge_e": 0.61}], "atoms_within_3.5_Å_of_the_moving_H_xyz": "H 0.00 0.00 0.00; O -0.18 -0.03 1.07; O 0.02 -0.53 -1.33; In 0.73 -1.98 0.86; In -2.39 -0.66 0.86; O 1.76 1.85 -0.78; In -1.39 0.68 -2.26; O 2.48 -1.33 -0.16; In 0.06 2.86 -0.24; O -1.31 -2.46 1.01; In 1.71 -1.47 -2.19; O -2.96 -0.24 -1.10; In -0.26 0.96 3.02; O -1.86 2.43 -0.98; O 0.23 2.68 1.84; In 3.22 0.69 0.12; O -2.53 1.13 2.02", "imaginary_wavenumber_cm⁻¹": 225}, "end": {"hydrogen_is": "a hydroxyl", "hydrogen": [{"nearest_O_Å": 0.969, "next_O_Å": 2.31, "between_those_O_Å": 3.28, "nearest_O's_metals": "In at 2.14 Å (6 O), In at 2.17 Å (6 O), In at 2.42 Å (5 O)", "Bader_charge_e": 0.58}]}, "end_over_the_start_eV": {"r²SCAN": 0.66, "HSE06": 0.65, "DD-PBE0": 0.65, "HISS": 0.62, "HSE06, relaxed": 0.66}, "barrier_eV": {"r²SCAN": 0.86, "HSE06": 0.87, "DD-PBE0": 0.88, "HISS": 0.91, "HSE06, relaxed": 0.87}, "barrier's_range_across_methods": {"eV": 0.05, "percent_of_their_mean": 6}, "zero-point_change_eV": -0.09, "rates": {"100 °C": {"prefactor_THz": 150.0, "log10_of_the_rate_per_second": {"r²SCAN": 2.6, "HSE06": 2.4, "DD-PBE0": 2.3, "HISS": 1.9, "HSE06, relaxed": 2.4}, "range_in_decades": 0.7, "H's_rate_over_D's": 2.2}, "250 °C": {"prefactor_THz": 76.0, "log10_of_the_rate_per_second": {"r²SCAN": 5.6, "HSE06": 5.5, "DD-PBE0": 5.4, "HISS": 5.1, "HSE06, relaxed": 5.5}, "range_in_decades": 0.5, "H's_rate_over_D's": 1.8}, "400 °C": {"prefactor_THz": 52.0, "log10_of_the_rate_per_second": {"r²SCAN": 7.3, "HSE06": 7.2, "DD-PBE0": 7.2, "HISS": 6.9, "HSE06, relaxed": 7.2}, "range_in_decades": 0.4, "H's_rate_over_D's": 1.6}}}, {"hop": "the proton moves to another O", "saddles_on_the_way": 2, "H_moves_Å": [3.88], "film's_change": {"furthest_move": "In by 0.37 Å", "bonds_made": "1 In–O"}, "saddle": {"its_unstable_mode_moves_most": "H", "hydrogen": [{"nearest_O_Å": 1.142, "next_O_Å": 1.32, "between_those_O_Å": 2.44, "nearest_O's_metals": "In at 2.13 Å (5 O), In at 2.14 Å (5 O), In at 2.15 Å (5 O)", "Bader_charge_e": 0.62}], "atoms_within_3.5_Å_of_the_moving_H_xyz": "H 0.00 0.00 0.00; O -0.25 0.68 0.88; O 0.60 -0.68 -0.96; In 1.34 -0.24 1.99; In 0.70 2.45 0.18; In -0.26 0.49 -2.51; In -0.32 -2.52 -0.56; O 0.42 -2.18 1.49; O -2.09 -1.78 0.27; O 2.51 0.98 0.64; O -2.10 0.86 -1.61; O 0.96 2.11 -1.87; In -2.08 1.43 1.67; In 2.89 -0.41 -0.95", "imaginary_wavenumber_cm⁻¹": 562}, "end": {"hydrogen_is": "a hydroxyl", "hydrogen": [{"nearest_O_Å": 1.011, "next_O_Å": 1.6, "between_those_O_Å": 2.6, "nearest_O's_metals": "In at 2.15 Å (5 O), In at 2.17 Å (5 O), In at 2.41 Å (5 O)", "Bader_charge_e": 0.61}]}, "end_over_the_start_eV": {"r²SCAN": 0.7, "HSE06": 0.7, "DD-PBE0": 0.7, "HISS": 0.72, "HSE06, relaxed": 0.69}, "barrier_eV": {"r²SCAN": 0.88, "HSE06": 0.95, "DD-PBE0": 0.95, "HISS": 1.04, "HSE06, relaxed": 0.95}, "barrier's_range_across_methods": {"eV": 0.16, "percent_of_their_mean": 17}, "zero-point_change_eV": -0.11, "rates": {"100 °C": {"prefactor_THz": 170.0, "log10_of_the_rate_per_second": {"r²SCAN": 2.4, "HSE06": 1.5, "DD-PBE0": 1.5, "HISS": 0.2, "HSE06, relaxed": 1.4}, "range_in_decades": 2.2, "H's_rate_over_D's": 3.1}, "250 °C": {"prefactor_THz": 68.0, "log10_of_the_rate_per_second": {"r²SCAN": 5.4, "HSE06": 4.7, "DD-PBE0": 4.7, "HISS": 3.8, "HSE06, relaxed": 4.7}, "range_in_decades": 1.5, "H's_rate_over_D's": 2.3}, "400 °C": {"prefactor_THz": 42.0, "log10_of_the_rate_per_second": {"r²SCAN": 7.0, "HSE06": 6.5, "DD-PBE0": 6.5, "HISS": 5.8, "HSE06, relaxed": 6.5}, "range_in_decades": 1.2, "H's_rate_over_D's": 1.9}}}, {"hop": "the proton moves to another O", "saddles_on_the_way": 2, "H_moves_Å": [4.03], "film's_change": {"furthest_move": "O by 0.49 Å", "bonds_broken": "1 In–O", "bonds_made": "1 In–O"}, "saddle": {"its_unstable_mode_moves_most": "H", "hydrogen": [{"nearest_O_Å": 1.208, "next_O_Å": 1.27, "between_those_O_Å": 2.48, "nearest_O's_metals": "In at 2.16 Å (5 O), In at 2.19 Å (5 O), In at 2.23 Å (5 O)", "Bader_charge_e": 0.6}], "atoms_within_3.5_Å_of_the_moving_H_xyz": "H 0.00 0.00 0.00; O 0.57 0.10 1.06; O -0.66 0.02 -1.09; In 1.08 -0.40 -2.27; In 1.93 1.62 0.37; In -0.96 1.40 1.92; In -2.28 -1.19 -0.02; O 1.97 -1.71 -0.89; O -0.95 -2.65 0.61; O 0.15 2.78 0.81; O -2.76 0.68 1.08; O 2.18 1.30 -1.68; In 2.18 -1.08 2.04; In -1.39 1.75 -2.56; In 0.80 -3.31 -0.30", "imaginary_wavenumber_cm⁻¹": 1014}, "end": {"hydrogen_is": "a hydroxyl", "hydrogen": [{"nearest_O_Å": 0.994, "next_O_Å": 1.78, "between_those_O_Å": 2.77, "nearest_O's_metals": "In at 2.21 Å (5 O), In at 2.36 Å (6 O), In at 2.39 Å (5 O)", "Bader_charge_e": 0.59}]}, "end_over_the_start_eV": {"r²SCAN": 0.77, "HSE06": 0.76, "DD-PBE0": 0.76, "HISS": 0.75, "HSE06, relaxed": 0.7}, "barrier_eV": {"r²SCAN": 1.0, "HSE06": 1.07, "DD-PBE0": 1.08, "HISS": 1.18, "HSE06, relaxed": 1.08}, "barrier's_range_across_methods": {"eV": 0.18, "percent_of_their_mean": 17}, "zero-point_change_eV": -0.14, "rates": {"100 °C": {"prefactor_THz": 1800.0, "log10_of_the_rate_per_second": {"r²SCAN": 1.7, "HSE06": 0.7, "DD-PBE0": 0.7, "HISS": -0.7, "HSE06, relaxed": 0.7}, "range_in_decades": 2.4, "H's_rate_over_D's": 4.4}, "250 °C": {"prefactor_THz": 510.0, "log10_of_the_rate_per_second": {"r²SCAN": 5.0, "HSE06": 4.4, "DD-PBE0": 4.3, "HISS": 3.3, "HSE06, relaxed": 4.3}, "range_in_decades": 1.7, "H's_rate_over_D's": 2.9}, "400 °C": {"prefactor_THz": 270.0, "log10_of_the_rate_per_second": {"r²SCAN": 6.9, "HSE06": 6.4, "DD-PBE0": 6.4, "HISS": 5.6, "HSE06, relaxed": 6.4}, "range_in_decades": 1.3, "H's_rate_over_D's": 2.3}}}]}, {"charge": "−1", "start": {"hydrogen_is": "H on metal", "hydrogen": [{"nearest_O_Å": 2.317, "its_metals": "In at 1.73 Å (4 O), In at 2.00 Å (5 O)", "Bader_charge_e": -0.41}]}, "search": "22 relaxations at neighbouring places, 17 NEBs and 21 saddles", "ionising": "It can give electrons to the conduction band, as it becomes a hydroxyl. In r²SCAN the lowest such way found has its top 1.13 eV over the start. That is only an upper bound, and has no rate, since the band lies well over its true edge at this k-point.", "hops": [{"hop": "from H on metal to a hydroxyl", "saddles_on_the_way": 1, "H_moves_Å": [1.44], "film's_change": {"furthest_move": "O by 0.58 Å", "move_over_0.5_Å": "1 O", "bonds_broken": "1 In–O", "bonds_made": "1 In–O"}, "saddle": {"its_unstable_mode_moves_most": "H", "hydrogen": [{"nearest_O_Å": 1.418, "next_O_Å": 2.76, "between_those_O_Å": 3.09, "nearest_O's_metals": "In at 2.20 Å (5 O), In at 2.32 Å (5 O), In at 2.32 Å (6 O), In at 2.36 Å (5 O)", "its_metals": "In at 1.97 Å (4 O), In at 2.13 Å (5 O)", "Bader_charge_e": -0.01}], "atoms_within_3.5_Å_of_the_moving_H_xyz": "H 0.00 0.00 0.00; O -0.80 0.96 0.67; In 1.24 -1.14 -1.02; In 1.18 0.37 1.74; In -1.54 1.58 -1.30; O -1.89 -1.93 0.57; O -0.37 -0.78 2.71; O 2.40 1.63 0.42; O 0.34 2.32 -1.81; In -2.33 -0.26 1.92; In -1.89 -1.89 -1.46; O -0.21 -1.81 -2.67; O -2.68 -0.04 -1.86; O 0.64 -3.33 -0.65; In -0.43 -3.20 1.33", "imaginary_wavenumber_cm⁻¹": 1170}, "end": {"hydrogen_is": "a hydroxyl", "hydrogen": [{"nearest_O_Å": 0.983, "next_O_Å": 1.8, "between_those_O_Å": 2.67, "nearest_O's_metals": "In at 2.14 Å (5 O), In at 2.32 Å (6 O), In at 2.33 Å (5 O)", "Bader_charge_e": 0.56}], "trapped_electrons": {"of_the_highest_filled_level": "In with 4 O has 22% (and gains 0.71 e), In with 5 O has 7% (and gains 0.20 e)", "closest_of_those_metals": "In–In at 2.96 Å, against 3.27 in the perfect film"}}, "end_over_the_start_eV": {"r²SCAN": -0.18, "HSE06": -0.19, "DD-PBE0": -0.17, "HISS": 0.09, "HSE06, relaxed": -0.19}, "barrier_eV": {"r²SCAN": 0.63, "HSE06": 0.73, "DD-PBE0": 0.73, "HISS": 1.0, "HSE06, relaxed": 0.72}, "barrier's_range_across_methods": {"eV": 0.37, "percent_of_their_mean": 48}, "zero-point_change_eV": -0.1, "rates": {"100 °C": {"prefactor_THz": 410.0, "log10_of_the_rate_per_second": {"r²SCAN": 6.1, "HSE06": 4.8, "DD-PBE0": 4.8, "HISS": 1.2, "HSE06, relaxed": 4.9}, "range_in_decades": 4.9, "H's_rate_over_D's": 3.6}, "250 °C": {"prefactor_THz": 120.0, "log10_of_the_rate_per_second": {"r²SCAN": 8.0, "HSE06": 7.1, "DD-PBE0": 7.1, "HISS": 4.5, "HSE06, relaxed": 7.2}, "range_in_decades": 3.5, "H's_rate_over_D's": 2.2}, "400 °C": {"prefactor_THz": 77.0, "log10_of_the_rate_per_second": {"r²SCAN": 9.2, "HSE06": 8.4, "DD-PBE0": 8.4, "HISS": 6.4, "HSE06, relaxed": 8.5}, "range_in_decades": 2.7, "H's_rate_over_D's": 1.8}}, "notes": ["At the end, in r²SCAN and HSE06, the highest filled level lies over the conduction edge or within 0.3 eV of it, so in a larger cell the band may take its electrons."]}]}], "note_on_the_runs": "A run of rough relaxations has up to four, with the time of all and the steps of the longest.", "run_times": ["rough r²SCAN relaxations of a search, in our DFT code, 10 runs (181 atoms): 126 to 831 s each on 8 vCPUs (AMD EPYC, Intel Xeon).", "rough r²SCAN bands, with their saddles and descents, in our DFT code, 38 runs (181 atoms): 159 to 3,047 s each on 8 vCPUs (AMD EPYC, Intel Xeon).", "r²SCAN saddle search and single point, in our DFT code, 5 runs (181 atoms): 355 to 863 s each on 8 vCPUs (AMD EPYC).", "single points in HSE06, DD-PBE0, HISS, with the search for lower states, in our DFT code, 8 runs (181 atoms): 47 to 59 s each on one H200.", "HSE06 saddle search and single point, in our DFT code, 4 runs (181 atoms): 32 to 43 s each on one H200.", "r²SCAN relaxation and single point, in our DFT code, 4 runs (181 atoms): 320 to 428 s each on 8 vCPUs (AMD EPYC).", "HSE06 relaxation and single point, in our DFT code, 4 runs (181 atoms): 27 to 32 s each on one H200.", "the whole cell's rough r²SCAN force constants, by finite differences, in our DFT code, 6 runs (181 atoms): 222 to 312 s each on one H200."]}